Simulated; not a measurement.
{"formula": "Ba5PN5", "space_group": "C2/m", "property": "magnetic moments under pressure", "method": {"name": "r²SCAN, from cells of slightly less and more volume with the shape and atoms relaxed, at 0 K", "program": "dft", "known_error": "In our tests of r²SCAN on three strongly magnetic metals, the net moment's fall with pressure was within 12% of the measured one in two of them, but three times too small in YFe₂, and in 29 crystals whose d ln m/d ln V was 1 or more, another meta-GGA found no magnetic order in half, and typically differed by a factor of two in the rest."}, "caution": "Some of these results are doubtful; see the notes after them.", "structure": {"cell": {"a": 10.476, "b": 11.536, "c": 9.324, "beta": 110.57}, "sites": [["Ba", "4i", 0.0757, 0, 0.202], ["Ba", "4i", 0.329, 0, 0.0022], ["Ba", "4i", 0.4008, 0, 0.6352], ["Ba", "8j", 0.1763, 0.2633, 0.7614], ["P", "4g", 0, 0.2412, 0], ["N", "4i", 0.3482, 0, 0.3185], ["N", "8j", 0.054, 0.3252, 0.1559], ["N", "8j", 0.1249, 0.1523, 0.9946]], "relaxed_in": "r²SCAN", "starting_structure": "a guess, made by putting other elements into another crystal's structure, and relaxing or resizing it with learned potentials"}, "values": {"log_moment_slope_with_log_volume": null, "hydrostatic_bulk_modulus_GPa": 32.6}, "ground_state": {"method": "r²SCAN", "program": "dft", "energy_above_hull_meV_per_atom": 0, "magnetic_order": "ferrimagnetic", "kind_of_order_is_decided_in_this_method": false}, "notes_on_the_results": {"notes": ["With 2% less and more volume (steps of 0.02 in ln V), and the shape and atoms relaxed, in the same magnetic order, the pressure changes by +0.68 and −0.63 GPa, which is a bulk modulus of 32.6 GPa. Each 1% of volume changes a by 0.23%, b by 0.15% and c by 0.59%, and the angles too.", "The moments are too weak for a slope, at 0.049 μB per atom. From the squeezed cell to the stretched one, the integral of the spin density's size is 0.047, 0.049 and 0.049 μB per atom.", "Its elastic constants didn't settle whether the structure is mechanically stable, and these results are for it with its symmetry kept.", "The remaining notes are on the crystal's structure and ground state.", "The magnetic order is undecided, since a rougher run with opposed spins, which are slight within the atomic spheres, ended near or below parallel spins and wasn't followed up. DFT often gives a metal weak moments that the real one lacks, so this one's may not be real.", "The ground state's Fermi level lies about 0.7 eV below a gap of about 0.3 eV, with 2 holes between them for every 22 atoms."]}, "run_times": {"this_property": ["r²SCAN relaxation in a fixed cell, 7 runs (22 atoms, 192 k-points, spin-polarised): from 1.8 min (3 steps) to 3.5 min (5 steps) on 16 vCPUs (AMD EPYC), summing to 18 min."]}}